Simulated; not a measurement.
{"formula": "Tl3La2HoS6", "space_group": "C2/m", "property": "refractive index and optical absorption", "method": {"name": "r²SCAN+rVV10 by independent particles, moved to HSE06's gap, without excitons, local fields, phonons or spin–orbit coupling", "program": "our DFT code", "known_error": "We have no test with 4f electrons held in the core, and in our tests on 54 other crystals with direct gaps over 1.2 eV, it missed the refractive index measured below the gap by 3% on average."}, "notes": ["If p, d or f levels of Tl form a band edge, spin–orbit coupling mixes them, which can brighten a weak or forbidden transition, though not one that parity forbids, and can shrink the spread between polarisations. The 4f electrons of Ho are held in the core, so every transition from or to them is missing, and the real crystal can absorb light below these onsets. r²SCAN+rVV10 misplaces the f levels of La, so the transitions from or to them are unreliable.", "The onsets share the error of HSE06's gap. In our tests on six semiconductors with 4f electrons in the core, HSE06's gap was narrower than the measured one, mostly an edge of absorption, by 0.35 eV on average and by up to 0.6.", "Coordinates of k are in the reciprocal axes of the conventional cell.", "The remaining notes are on the crystal's structure and ground state.", "Ho is calculated as trivalent, with its 4f electrons held in the core, so their moment and levels are left out. Its PAW file is pslibrary's, regenerated with an added f projector that was set by agreement with VASP.", "The gap in r²SCAN+rVV10 is typically 20 to 30% too narrow, by our tests.", "The ground state's values with spin–orbit coupling are our DFT code's without it, plus the changes that VASP finds in r²SCAN, since our DFT code can't add it with our PAW files that hold 4f electrons in the core."], "caution": "Some of these results are doubtful; see the notes after them.", "structure": {"cell": {"a": 7.206, "b": 12.467, "c": 7.769, "beta": 107.94}, "sites": [["Tl", "2a", 0, 0, 0], ["Tl", "4g", 0, 0.3324, 0], ["La", "4h", 0, 0.1666, 0.5], ["Ho", "2d", 0, 0.5, 0.5], ["S", "4i", 0.251, 0, 0.708], ["S", "8j", 0.2272, 0.3409, 0.7036]], "relaxed_in": "r²SCAN+rVV10", "starting_structure": "a calculated one from the Alexandria database"}, "values": {"refractive_index_at_long_wavelengths": 2.55, "electronic_permittivity": 6.48, "refractive_index_at_589_nm": 2.72, "refractive_index_at_589_nm_by_polarisation": {"along b": 2.71, "along a": 2.71, "perpendicular to the ab plane": 2.75}, "birefringence_at_long_wavelengths": 0.03, "birefringence_at_589_nm": 0.039, "abbe_number": null, "onset_of_direct_absorption_at_1_per_μm_eV": 3.24, "onset_above_band_gap_eV": 0.92, "onset_of_direct_absorption_at_10_per_μm_eV": 3.82, "direct_absorption_at_589_nm_per_μm": 0, "efficiency_of_an_ideal_solar_cell_0.5_μm_thick_by_direct_absorption_percent": 2.1}, "ground_state": {"method": "r²SCAN+rVV10", "program": "our DFT code", "energy_above_hull_meV_per_atom": 16, "magnetic_order_without_4f_moments": "none"}, "notes_on_the_results": {"notes": ["Every transition is moved up by 0.44 eV, which makes the least direct gap 2.68 eV, as in HSE06. The band gap in HSE06 is 2.31 eV, and without phonons nothing is absorbed between the two.", "The transition across r²SCAN+rVV10's least direct gap, at the zone-boundary point k = (0, 0, 0.5), is weak: its Kane energy 2|p|²/m is 0.16 eV, as a mean over polarisations. The first transition at that point whose mean Kane energy is 1 eV or more lies 1.54 eV higher.", "Direct absorption that is under 1 per μm, but can still matter in a thick piece, begins at the least direct gap of 2.68 eV.", "Some polarisation reaches 1 per μm at 3.20 eV, and at 3.49 eV all of them do, a spread of 0.29 eV. The first polarisation lies nearly perpendicular to the ab plane and the last along a, 80° apart.", "Up to 10 eV, the mean ε₂, smoothed by 0.1 eV, has a peak of 13 at 4.9 eV.", "The mean index rises by 0.1505 from 656 to 486 nm, for an Abbe number of 11.4, which doesn't count, since the crystal absorbs at or near those wavelengths.", "Sunlight (AM1.5G) offers 8.7 mA/cm² above the band gap of 2.31 eV, of which a film 500 nm thick on a mirror, with no reflection at its front, absorbs 1.2 by direct transitions. With only the radiative loss of a perfect absorber with that gap, a film's efficiency would be 2.1%. With so indirect a gap a real film also absorbs with a phonon's help, as silicon does, and could be far more efficient.", "Spin–orbit coupling, which is left out, narrows the least direct gap by an estimated 0.05 eV, and may move the onsets by as much."]}, "run_times": {"this_property": ["Our DFT code, HSE06 single point with band energies (12 atoms, 30 k-points, bands at 9 k-points): 5.4 min on 16 vCPUs (Intel Xeon).", "Our DFT code, r²SCAN+rVV10 single point with independent-particle optics (12 atoms, 60 k-points, 30-point k-mesh for the optics, 143 bands, k·p interpolation between the k-points): 3.1 min on 4 vCPUs (Intel Xeon).", "Our DFT code, r²SCAN+rVV10 single point with independent-particle optics (12 atoms, 60 k-points, 1 k-point for the optics, 52 empty bands): 59 s on 4 vCPUs (Intel Xeon).", "Together these used 1.7 vCPU-hours."]}}